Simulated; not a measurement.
{"formula": "Li2CoAgH6", "space_group": "P-3m1", "property": "band gap", "method": {"name": "HSE06, without phonons or spin–orbit coupling, but for the values that name the coupling", "program": "dft", "known_error": "In our tests on eight compounds of Cr, Fe, Co or Ni without moments, HSE06's gap was always wider than the measured one, by 0.5 to 2.3 eV, about as much as it lay above plain r²SCAN's."}, "notes": ["If this gap lies between the filled and the empty d levels of Co, HSE06 may overstate it, since in pyrite it sets such levels over 1 eV farther apart than GW does (Zhang and Jiang, 2021, Front. Chem. 9, 747972).", "The remaining notes are on the crystal's structure and ground state.", "r²SCAN puts the magnetic metals Cr, Fe and Co too low in energy beside many of their compounds, so this crystal's energy above the hull may be too high."], "values": {"band_gap_eV": 2.44, "gap_type": "indirect", "valence_top_at": "A", "conduction_bottom_at": "L", "least_direct_gap_eV": 3.22, "least_direct_gap_at": "L", "band_gap_with_spin_orbit_eV": 2.38}, "structure": {"cell": {"a": 4.585, "c": 5.117}, "sites": [["Li", "2d", "1/3", "2/3", 0.1074], ["Co", "1a", 0, 0, 0], ["Ag", "1b", 0, 0, 0.5], ["H", "6i", 0.1585, 0.8415, 0.8301]], "relaxed_in": "r²SCAN", "starting_structure": "a calculated one from the Alexandria database"}, "ground_state": {"method": "r²SCAN", "program": "dft", "energy_above_hull_meV_per_atom": 60, "band_gap_eV": 1.67, "magnetic_order": "none"}, "notes_on_the_results": {"notes": ["The gap with spin–orbit coupling is HSE06's, less the 0.06 eV that the coupling takes from the gap in r²SCAN on this structure."]}, "run_times": {"this_property": ["HSE06 single point with band energies (10 atoms, 5×5×5 k-mesh, bands at 5 k-points): 16 s on 16 vCPUs (Intel Xeon).", "r²SCAN+SOC single point with band energies (10 atoms, 5×5×5 k-mesh, with a search for the band edges over many further k-points): 7 s on 16 vCPUs (Intel Xeon).", "Together these used 6.1 vCPU-minutes.", "Of these, the runs added for a study of the band edges with spin–orbit coupling (methods run: r²SCAN+SOC) used 1.9 vCPU-minutes.", "A calculation may also rest on runs that weren't added for it."]}}